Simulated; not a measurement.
{"formula": "Gd4Cu2O", "space_group": "I4/mmm", "property": "magnetic ground state among collinear orders", "method": {"name": "r²SCAN", "program": "our DFT code", "known_error": "On compounds whose moments are Gd's in our tests, it told rightly whether a magnet has a net moment or is an antiferromagnet in 74 of 88, and gave a net moment to 14 of the 68 antiferromagnets. Its competing phases and elements may have used one too. Put on one zero, their energies agreed within 0.13 meV per atom in nine of ten, but about one magnetic run in fifty ended in another state."}, "notes": ["The moments are spins alone, and a site's is that within a sphere whose radius is about 0.4 of its atom's shortest bond.", "A label such as Gd1 counts that element's sites, in the structure's order.", "r²SCAN can choose the wrong magnetic order in a metal."], "caution": "Some of these results are doubtful; see the notes after them.", "values": {"magnetic_order": "antiferromagnetic", "kind_of_order_is_decided_in_this_method": false, "net_moment_μB_per_formula_unit": 0.0, "site_moments_μB": {"Gd1": [7.01, -7.01], "Gd2": [7.1, -7.1], "O": [0.05, -0.05]}, "list_of_orders": [{"order": "the ground state's order (spins opposed in none of the Gd1–Gd1 pairs at 3.34 Å, none of the Gd1–Gd2 pairs at 3.52 Å, all of the Gd2–Gd2 pairs at 3.76 Å, none of the bridged Gd1–Gd1 pairs at 4.73 Å, none of the Gd2–Gd2 pairs at 5.22 Å and all of the Gd1–Gd1 pairs at 6.94 Å)", "energy_meV_per_magnetic_atom": -0.8}, {"order": "parallel spins", "energy_meV_per_magnetic_atom": 0}, {"order": "spins opposed in none of the Gd1–Gd1 pairs at 3.34 Å, all of the Gd1–Gd2 pairs at 3.52 Å, none of the Gd2–Gd2 pairs at 3.76 Å, none of the bridged Gd1–Gd1 pairs at 4.73 Å, none of the Gd2–Gd2 pairs at 5.22 Å and none of the Gd1–Gd1 pairs at 6.94 Å", "energy_meV_per_magnetic_atom": 4.8}, {"order": "spins opposed in half of the Gd1–Gd1 pairs at 3.34 Å, half of the Gd1–Gd2 pairs at 3.52 Å, half of the Gd2–Gd2 pairs at 3.76 Å, all of the bridged Gd1–Gd1 pairs at 4.73 Å, all of the Gd2–Gd2 pairs at 5.22 Å and all of the Gd1–Gd1 pairs at 6.94 Å", "energy_meV_per_magnetic_atom": 17.9}]}, "structure": {"cell": {"a": 4.727, "c": 13.9}, "sites": [["Gd", "4c", 0, 0.5, 0], ["Gd", "4e", 0, 0, 0.1871], ["Cu", "4e", 0, 0, 0.3803], ["O", "2a", 0, 0, 0]], "relaxed_in": "r²SCAN", "starting_structure": "a calculated one from the Alexandria database"}, "ground_state": {"method": "r²SCAN", "program": "our DFT code", "energy_above_hull_meV_per_atom": 87}, "repeats": [{"of": "relaxation and ground state", "report": ["VASP relaxed Gd₄Cu₂O again in r²SCAN, from our DFT code's structure but with its own starting spins, with VASP's own PAW files and energies of the elements. Our DFT code's values are in brackets.", "It has space group I4/mmm, with a = 4.728 Å (4.727 Å), c = 13.869 Å (13.900 Å), and no atom shifted by more than 0.013 Å within the cell.", "Formation energy: −0.908 eV per atom (−0.906).", "Volume: 22.15 Å³ per atom (22.18).", "Gap: 0.00 eV (0.00).", "Net moment: 29.84 μB per formula unit (0.00).", "Largest site moment: 7.07 μB (7.10).", "Magnetism: undecided, since the lowest states are too close to rank with confidence. One has opposed spins and no net moment, and the results here are for another, which is ferromagnetic, with a net moment of 29.84 μB per formula unit (μ₀M = 2.243 T). The pairs that O bridges at over 140° are Gd–O–Gd at 4.73 Å (180°) and 5.22 Å (180°). The moments within atomic spheres, whose radii are about 0.4 of each atom's shortest bond and so grow with it, are Gd1 6.97, Gd2 7.07, O −0.05 μB.", "No state is clearly lower than this one, of those found from 14 collinear starts. On the structure relaxed from parallel spins, rougher runs with fewer k-points give the states these energies in meV per Gd, by the share of pairs that are opposed: parallel, 0; none of Gd1–Gd1 at 3.34 Å, none of Gd1–Gd2 at 3.53 Å, all of Gd2–Gd2 at 3.75 Å, none of bridged Gd1–Gd1 at 4.72 Å and none of Gd2–Gd2 at 5.25 Å, +1.4; none of Gd1–Gd1 at 3.34 Å, all of Gd1–Gd2 at 3.53 Å, none of Gd2–Gd2 at 3.75 Å, none of bridged Gd1–Gd1 at 4.72 Å and none of Gd2–Gd2 at 5.25 Å, +5.5; half of Gd1–Gd1 at 3.34 Å, half of Gd1–Gd2 at 3.53 Å, half of Gd2–Gd2 at 3.75 Å, all of bridged Gd1–Gd1 at 4.72 Å and all of Gd2–Gd2 at 5.25 Å, +19.2. With each relaxed and with the full k-points, the best other state lies 0.6 meV per Gd lower. That is within these runs' error, and here parallel spins are shown. The list leaves out further states, from +7.5 up."], "run_times": {"this_calculation": ["VASP, r²SCAN single point, 8 runs (7 atoms, spin-polarised, light settings): from 91 s (32 k-points) to 10 min (432 k-points) on 4 vCPUs (AMD EPYC), summing to 45 min.", "VASP, r²SCAN single point, 12 runs (spin-polarised): from 4.4 min (7 atoms, 288 k-points) to 1.9 h (28 atoms, 108 k-points, light settings) on 16 vCPUs, summing to 4.0 h.", "The learned potential PET-OMat, finite-difference Hessian to precondition DFT's relaxation, 4 runs: from 8 s to 15 s (both of those: 7 atoms) on 4 vCPUs, summing to 50 s.", "VASP, r²SCAN relaxation, 4 runs (spin-polarised, 3 steps): from 5.5 min (7 atoms, 147 k-points) to 17 min (14 atoms, 100 k-points) on 16 vCPUs, summing to 42 min.", "VASP, r²SCAN single point with band energies (7 atoms, 288 k-points, bands at 87 k-points, spin-polarised): 8.0 min on 16 vCPUs (Intel Xeon).", "Together these used 80 vCPU-hours."]}}], "notes_on_the_results": {"notes": ["By their coarse meshes of k-points, the list's energies can be several meV off.", "The magnetic order is undecided, since the lowest states are too close to rank with confidence. One of them has a net moment of 29.8 μB per formula unit, and the values are for another. Spins are parallel out to 3.51 Å, and opposed in all of the Gd2–Gd2 pairs at 3.77 Å and in none of the Gd1–Gd1 pairs at 4.73 Å. The spins form (001) layers 1.8 to 2.6 Å apart, three up and three down. The pairs that O bridges at over 140° are Gd–O–Gd at 4.73 Å (180°) and 5.20 Å (180°), all parallel.", "This is the lowest state found from 14 collinear starts. The list's distances and energies, per Gd, are from rougher runs with fewer k-points, on the structure relaxed from parallel spins. With the two compared states relaxed and with the full k-points, this state lies 1.7 meV per Gd below parallel spins. The list leaves out further states, from +6.5 up."]}}